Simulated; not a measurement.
{"formula": "Rh2WIn", "space_group": "P4/mmm", "property": "orbital make-up of the electronic states", "method": {"name": "r²SCAN, with Löwdin's projections of the states", "program": "our DFT code", "known_error": "In our tests on 61 crystals, our DFT code and VASP agreed within 0.05 eV on a centre and 1 point on a share nine times in ten, but another choice of orbitals often changes a share by 10 to 60% of itself, and typically moves a centre by 0.1 eV, or by 0.3 for an early metal's d and 0.7 for a metal's p."}, "notes": ["Our DFT code projects the states on free atoms' orbitals, made orthogonal by Löwdin's method, and our own script averages over energy, so counts and shares are approximate.", "A shell's centre is the mean energy of the middle 80% of its filled states, over all its element's atoms, and its marks are the means around their 10% and 90% points. Its count includes its share of the bonds, so a formally empty shell has one too.", "Energies are from the Fermi level, and states are counted down to −12 eV, or −17 for W 5d, In 5s and In 5p. A shell may have gaps between its marks, so its centre is a mean and needn't be a level. Weight in a distant band can pull a mark far out, and the centre too.", "Densities of states are of both spins, and are converged to about 5%, except beside narrow peaks and in dips. Those at the Fermi level are averaged over about 0.1 eV, so beside a steep edge they take in its tail.", "The rest of the states lies in shells that aren't named, such as most elements' outer s, or in no orbital, as between the atoms. Most metals' empty p shells aren't projected on, so their neighbours' counts and shares take in part of that weight.", "These states are calculated without spin–orbit coupling, which would split In 5p and W 5d."], "structure": {"cell": {"a": 2.864, "c": 7.57}, "sites": [["Rh", "2g", 0, 0, 0.2368], ["W", "1c", 0.5, 0.5, 0], ["In", "1d", 0.5, 0.5, 0.5]], "relaxed_in": "r²SCAN", "starting_structure": "a calculated one from the Alexandria database"}, "values": {"filled_shells": {"Rh 4d": {"electrons_per_atom": 8.3, "centre_eV": -3.05, "lower_mark_eV": -5.2, "upper_mark_eV": -1.2}, "W 5d": {"electrons_per_atom": 4.7, "centre_eV": -3.1, "lower_mark_eV": -5.4, "upper_mark_eV": -0.6}, "In 5s": {"electrons_per_atom": 1.0, "centre_eV": -7.0, "lower_mark_eV": -10.0, "upper_mark_eV": -2.5}, "In 5p": {"electrons_per_atom": 2.2, "centre_eV": -4.31, "lower_mark_eV": -8.4, "upper_mark_eV": -1.2}}, "states_at_the_fermi_level_per_eV_per_atom": 0.48, "mean_states_per_eV_per_atom_in_ranges_from_the_fermi_level": {"−1.5 to 0 eV": 0.7, "−0.3 to 0 eV": 0.49, "0 to 0.3 eV": 0.48, "0 to 1.5 eV": 0.6}, "shares_at_the_fermi_level_percent": {"Rh 4d": 42, "W 5d": 42, "In 5p": 8, "In 5s": 1, "the rest": 7}, "states_at_the_fermi_level_per_eV_per_atom_of_its_element": {"Rh 4d": 0.4, "W 5d": 0.8, "In 5s": 0.022, "In 5p": 0.15}}, "ground_state": {"method": "r²SCAN", "program": "our DFT code", "energy_above_hull_meV_per_atom": 64, "magnetic_order": "none"}, "notes_on_the_results": {"notes": ["Within 1.5 eV of the Fermi level the density of states, per eV and atom and averaged over about 0.1 eV, is highest (1.11) at the lower end of that range. Within 1.5 eV of the Fermi level it is lowest (0.45) at −0.40 eV."]}, "run_times": {"this_property": ["Our DFT code, r²SCAN single point with density of states (4 atoms, 720 k-points, 4,761-point k-mesh for the density of states): 20 s on 4 vCPUs (AMD EPYC)."]}}